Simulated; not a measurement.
{"formula": "C11H11NO5Zn", "space_group": "P-1", "property": "electric field gradients and quadrupole couplings", "method": {"name": "r²SCAN+rVV10", "program": "dft", "known_error": "In our tests on 74 crystals, 83 quadrupole couplings of various elements lay typically 10% from the measured ones, and within 25% four times in five, though small ones can be far off."}, "notes": ["The gradients are for atoms at rest. Vzz is the tensor's principal value of largest size. A coupling is the size of eQVzz/h, for the isotope's tabulated quadrupole moment Q (Stone, IAEA, INDC(NDS)-0833, 2021). A site's number counts its element's sites in the structure's order.", "Our tests had no ²H, and no ¹⁴N in a molecule. Where water or a CH₃, NH₃ or NH₄ group turns, a measured coupling is an average, and can be far smaller.", "The remaining notes are on the crystal's structure and ground state.", "The gap in r²SCAN+rVV10 is typically 20 to 30% too narrow, by our tests."], "caution": "Some of these results are doubtful; see the notes after them.", "structure": {"cell": {"a": 8.031, "b": 8.728, "c": 8.646, "alpha": 102.59, "beta": 99.77, "gamma": 98.69}, "sites": [["N", "2i", 0.1631, 0.4678, 0.1438], ["H", "2i", -0.009, 0.702, 0.7775], ["H", "2i", 0.0195, 0.5491, 0.3056], ["H", "2i", 0.0371, 0.2344, 0.0192], ["H", "2i", 0.2068, 0.2479, 0.1841], ["H", "2i", 0.2106, 0.9639, 0.067], ["H", "2i", 0.2364, 0.5493, 0.5988], ["H", "2i", 0.2458, 0.4207, 0.9248], ["H", "2i", 0.3171, 0.6219, 0.0484], ["H", "2i", 0.4105, 0.4628, 0.1019], ["H", "2i", 0.4692, -0.017, 0.2759], ["H", "2i", 0.4518, 0.7761, 0.5852], ["Zn", "2i", 0.0765, 0.8977, 0.3902], ["C", "2i", 0.0995, 0.3022, 0.1421], ["C", "2i", 0.1142, 0.5865, 0.237], ["C", "2i", 0.2006, 0.9731, 0.752], ["C", "2i", 0.2439, 0.2323, 0.5063], ["C", "2i", 0.2919, 0.4958, 0.0484], ["C", "2i", 0.3371, 0.9798, 0.0379], ["C", "2i", 0.3523, 0.5278, 0.5564], ["C", "2i", 0.3544, 0.9874, 0.8818], ["C", "2i", 0.3776, 0.3714, 0.5066], ["C", "2i", 0.4825, -0.0086, 0.1554], ["C", "2i", 0.4737, 0.6556, 0.5494], ["O", "2i", 0.0811, 0.0433, 0.7889], ["O", "2i", 0.1326, 0.259, 0.591], ["O", "2i", 0.1673, 0.7316, 0.2476], ["O", "2i", 0.2023, 0.8914, 0.6126], ["O", "2i", 0.2506, 0.0984, 0.4189]], "relaxed_in": "r²SCAN+rVV10", "starting_structure": "a measured one from the Crystallography Open Database"}, "values": {"sites": {"N": {"Vzz_1e21_V_per_m2": -6.86, "asymmetry": 0.09, "Vzz_axis": "at 88° to its shortest bond (to C)", "isotope": "14N", "quadrupole_coupling_size_MHz": 3.39, "highest_NQR_line_MHz": 2.62}, "H1": {"Vzz_1e21_V_per_m2": 2.76, "asymmetry": 0.09, "isotope": "2H", "quadrupole_coupling_size_MHz": 0.191, "highest_NQR_line_MHz": 0.147}, "H2": {"Vzz_1e21_V_per_m2": 2.58, "asymmetry": 0.07, "isotope": "2H", "quadrupole_coupling_size_MHz": 0.178, "highest_NQR_line_MHz": 0.137}, "H3": {"Vzz_1e21_V_per_m2": 2.69, "asymmetry": 0.09, "isotope": "2H", "quadrupole_coupling_size_MHz": 0.186, "highest_NQR_line_MHz": 0.143}, "H4": {"Vzz_1e21_V_per_m2": 2.69, "asymmetry": 0.07, "isotope": "2H", "quadrupole_coupling_size_MHz": 0.186, "highest_NQR_line_MHz": 0.143}, "H5": {"Vzz_1e21_V_per_m2": 2.85, "asymmetry": 0.05, "isotope": "2H", "quadrupole_coupling_size_MHz": 0.197, "highest_NQR_line_MHz": 0.15}, "H6": {"Vzz_1e21_V_per_m2": 2.91, "asymmetry": 0.03, "isotope": "2H", "quadrupole_coupling_size_MHz": 0.201, "highest_NQR_line_MHz": 0.152}, "H7": {"Vzz_1e21_V_per_m2": 2.67, "asymmetry": 0.08, "isotope": "2H", "quadrupole_coupling_size_MHz": 0.184, "highest_NQR_line_MHz": 0.142}, "H8": {"Vzz_1e21_V_per_m2": 2.73, "asymmetry": 0.07, "isotope": "2H", "quadrupole_coupling_size_MHz": 0.189, "highest_NQR_line_MHz": 0.145}, "H9": {"Vzz_1e21_V_per_m2": 2.72, "asymmetry": 0.08, "isotope": "2H", "quadrupole_coupling_size_MHz": 0.188, "highest_NQR_line_MHz": 0.145}, "H10": {"Vzz_1e21_V_per_m2": 2.85, "asymmetry": 0.04, "isotope": "2H", "quadrupole_coupling_size_MHz": 0.197, "highest_NQR_line_MHz": 0.15}, "H11": {"Vzz_1e21_V_per_m2": 2.86, "asymmetry": 0.04, "isotope": "2H", "quadrupole_coupling_size_MHz": 0.198, "highest_NQR_line_MHz": 0.15}, "Zn": {"Vzz_1e21_V_per_m2": 5.69, "asymmetry": 0.14, "isotope": "67Zn", "quadrupole_coupling_size_MHz": 16.8, "highest_NQR_line_MHz": 5.01}, "C1": {"Vzz_1e21_V_per_m2": 3.58, "asymmetry": 0.12}, "C2": {"Vzz_1e21_V_per_m2": 3.4, "asymmetry": 0.6}, "C3": {"Vzz_1e21_V_per_m2": 3.74, "asymmetry": 0.45}, "C4": {"Vzz_1e21_V_per_m2": 3.62, "asymmetry": 0.45}, "C5": {"Vzz_1e21_V_per_m2": 3.34, "asymmetry": 0.18}, "C6": {"Vzz_1e21_V_per_m2": 3.12, "asymmetry": 0.1}, "C7": {"Vzz_1e21_V_per_m2": 3.15, "asymmetry": 0.15}, "C8": {"Vzz_1e21_V_per_m2": 2.58, "asymmetry": 0.45}, "C9": {"Vzz_1e21_V_per_m2": 2.67, "asymmetry": 0.47}, "C10": {"Vzz_1e21_V_per_m2": 3.23, "asymmetry": 0.11}, "C11": {"Vzz_1e21_V_per_m2": 3.59, "asymmetry": 0.18}, "O1": {"Vzz_1e21_V_per_m2": -11.4, "asymmetry": 0.79, "isotope": "17O", "quadrupole_coupling_size_MHz": 7.05, "highest_NQR_line_MHz": 1.93}, "O2": {"Vzz_1e21_V_per_m2": -11.2, "asymmetry": 0.89, "isotope": "17O", "quadrupole_coupling_size_MHz": 6.92, "highest_NQR_line_MHz": 1.86}, "O3": {"Vzz_1e21_V_per_m2": -11.2, "asymmetry": 0.92, "isotope": "17O", "quadrupole_coupling_size_MHz": 6.91, "highest_NQR_line_MHz": 1.85}, "O4": {"Vzz_1e21_V_per_m2": -11.8, "asymmetry": 0.79, "isotope": "17O", "quadrupole_coupling_size_MHz": 7.31, "highest_NQR_line_MHz": 2.0}, "O5": {"Vzz_1e21_V_per_m2": -11.2, "asymmetry": 0.86, "isotope": "17O", "quadrupole_coupling_size_MHz": 6.9, "highest_NQR_line_MHz": 1.87}}}, "ground_state": {"method": "r²SCAN+rVV10", "program": "dft", "energy_above_hull_meV_per_atom": 162, "magnetic_order": "none"}, "notes_on_the_results": {"notes": ["By Löwdin's projections, N's p orbital along the axis of Vzz holds 1.51 electrons, and the two across it 1.18 each on average. These counts move charge from anions to cations, so they compare only between sites with like neighbours, and to about 0.03 electron. In our tests such counts followed large changes of a gradient, but not always those of about 10%.", "Where the asymmetry is near 1, Vzz's sign and axis say little.", "The remaining notes are on the crystal's structure and ground state.", "Its volume ends 5% smaller than in the measured structure from which it began. The calculation leaves out thermal and zero-point expansion."]}, "run_times": {"this_property": ["r²SCAN+rVV10 single point with electric field gradients (58 atoms, 96 k-points): 37 s on 16 vCPUs (AMD EPYC).", "r²SCAN+rVV10 single point (58 atoms, 96 k-points): 41 s on 16 vCPUs (AMD EPYC).", "Together these used 21 vCPU-minutes."]}}